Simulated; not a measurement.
{"formula": "GaSeBr", "space_group": "Pmn2_1", "property": "band gap", "method": {"name": "HSE06, without phonons or spin–orbit coupling, but for the values that name the coupling", "program": "our DFT code", "known_error": "In our tests on 150 semiconductors to which it gave 1 to 4 eV, HSE06 missed the measured gap by 0.3 eV on average, and was up to about 1 eV too narrow in ionic ones."}, "notes": ["The change that spin–orbit coupling makes to the gap is from HSE06 made self-consistent with it.", "In our tests on 16 gaps under 4 eV, HSE06 with the coupling was 0.2 eV narrower than measured on average, and it can be 1 eV narrower in an ionic crystal."], "structure": {"cell": {"a": 3.826, "b": 7.791, "c": 5.504}, "sites": [["Ga", "2a", 0, 0.1212, 0], ["Se", "2a", 0, 0.8537, 0.2255], ["Br", "2a", 0, 0.3641, 0.2357]], "relaxed_in": "r²SCAN+rVV10", "starting_structure": "a calculated one from the Alexandria database"}, "values": {"band_gap_eV": 3.26, "gap_type": "direct", "valence_top_at": "Γ", "conduction_bottom_at": "Γ", "least_direct_gap_eV": 3.26, "band_gap_with_spin_orbit_eV": 3.13, "least_direct_gap_with_spin_orbit_eV": 3.13}, "ground_state": {"method": "r²SCAN+rVV10", "program": "our DFT code", "energy_above_hull_meV_per_atom": 0, "band_gap_eV": 2.61, "magnetic_order": "none"}, "repeats": [{"of": "relaxation and ground state", "report": ["VASP relaxed GaSeBr again in r²SCAN+rVV10, from our DFT code's structure but with its own starting spins, with VASP's own PAW files and energies of the elements. Our DFT code's values are in brackets.", "It has space group Pmn2_1, with a = 3.830 Å (3.826 Å), b = 7.807 Å (7.791 Å), c = 5.510 Å (5.504 Å), and no atom shifted by more than 0.005 Å within the cell.", "Formation energy: −0.825 eV per atom (−0.829).", "Volume: 27.46 Å³ per atom (27.35).", "Gap in HSE06: 3.22 eV (3.26).", "Gap in r²SCAN+rVV10: 2.58 eV (2.61).", "For the gap, VASP ran HSE06 on a coarse k-mesh. Its gap is corrected by the change in our DFT code's from that mesh to the ground state's, which is −0.01 eV."], "run_times": {"this_calculation": ["The learned potential PET-OMat, finite-difference Hessian to precondition DFT's relaxation, 2 runs (6 atoms): 8 to 10 s each on 4 vCPUs (AMD EPYC).", "Our DFT code, HSE06 single point with band energies (6 atoms, 16 k-points, bands at 1 k-point): 6 s on 16 vCPUs (Intel Xeon)."]}}, {"of": "HSE06 with spin–orbit coupling", "report": ["VASP repeated HSE06 on the ground state's structure, at the same band edges and without spin–orbit coupling, and found a gap of 3.23 eV. It ran on a coarse k-mesh. Its gap is corrected by the change in our DFT code's from that mesh to a finer one, which is −0.01 eV and is included in that figure. In VASP's own runs at those band edges, the coupling moves the gap by −0.13 eV, to 3.10 eV."], "run_times": {"this_calculation": ["Our DFT code, HSE06 single point with band energies (6 atoms, 16 k-points, bands at 1 k-point): 6 s on 16 vCPUs (Intel Xeon)."]}}], "run_times": {"this_property": ["Our DFT code, HSE06 single point with band energies (6 atoms, 72 k-points, bands at 3 k-points): 21 s on 16 vCPUs (Intel Xeon).", "Our DFT code, r²SCAN+SOC single point with band energies (6 atoms, 36 k-points, with a search for the band edges over many further k-points): 10 s on 16 vCPUs (Intel Xeon).", "Our DFT code, HSE06+SOC single point with band energies (6 atoms, 72 k-points, bands at 1 k-point): 2.5 min on 16 vCPUs (Intel Xeon).", "Our DFT code, r²SCAN single point, 2 runs (6 atoms): 7 s (48 k-points) and 25 s (240 k-points) on 4 vCPUs (Intel Xeon).", "Our DFT code, r²SCAN single point with band energies, 2 runs (6 atoms, 48 k-points): 12 s (bands at 5 k-points) and 27 s (bands at 87 k-points) on 4 vCPUs (Intel Xeon).", "Together these used 53 vCPU-minutes."]}}